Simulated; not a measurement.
{"formula": "ZrCo4B4", "space_group": "P4_2/n", "property": "electric field gradients and quadrupole couplings", "method": {"name": "r²SCAN", "program": "dft", "known_error": "In our tests on 74 crystals, none a known magnet or with a U, 83 quadrupole couplings lay typically 10% from the measured ones, but small ones can be far off, and in four salts with nearly degenerate d orbitals Fe's Mössbauer splittings were mostly 1.6 to 3 times too large."}, "notes": ["The gradients are for atoms at rest. Vzz is the tensor's principal value of largest size. A coupling is the size of eQVzz/h, for the isotope's tabulated quadrupole moment Q (Stone, IAEA, INDC(NDS)-0833, 2021).", "The gradients are those of the magnetic state, whose order, uneven filling of the orbitals or slight distortion can give a site a gradient or an asymmetry that the structure's symmetry forbids. Where it makes a site's atoms differ, the largest is given. An NQR line leaves out the hyperfine field of that order, which would split it.", "The remaining notes are on the crystal's structure and ground state.", "r²SCAN puts the magnetic metals Cr, Fe and Co too low in energy beside many of their compounds, so one that has been made can seem unstable, most of all where that element is among its competing phases.", "r²SCAN can give a metal moments that are too large, or that the real one lacks, and can choose the wrong order."], "caution": "Some of these results are doubtful; see the notes after them.", "values": {"sites": {"Zr": {"Vzz_1e21_V_per_m2": -5.64, "asymmetry": 0.0, "isotope": "91Zr", "quadrupole_coupling_size_MHz": 24.0, "highest_NQR_line_MHz": 7.2}, "Co": {"Vzz_1e21_V_per_m2": -2.26, "asymmetry": 0.56, "isotope": "59Co", "quadrupole_coupling_size_MHz": 23.0, "highest_NQR_line_MHz": 4.76}, "B": {"Vzz_1e21_V_per_m2": -0.72, "asymmetry": 0.7, "Vzz_axis": "at 37° to its shortest bond (to B)", "isotope": "11B", "quadrupole_coupling_size_MHz": 0.706, "highest_NQR_line_MHz": 0.381}}}, "structure": {"origin_choice": 2, "cell": {"a": 4.94, "c": 6.796}, "sites": [["Zr", "2a", 0.25, 0.25, 0.25], ["Co", "8g", 0.0015, 0.2289, 0.6156], ["B", "8g", 0.073, 0.7677, 0.0866]], "relaxed_in": "r²SCAN", "starting_structure": "a calculated one from the Alexandria database"}, "ground_state": {"method": "r²SCAN", "program": "dft", "energy_above_hull_meV_per_atom": 31, "magnetic_order": "antiferromagnetic"}, "notes_on_the_results": {"notes": ["By Löwdin's projections, B's p orbital along the axis of Vzz holds 0.96 electrons, and the two across it 0.90 each on average. These counts move charge from anions to cations, so they compare only between sites with like neighbours, and to about 0.03 electron. In our tests an imbalance of under 0.2 electron followed the gradient poorly.", "At Zr and Co, a coarser mesh of k-points may change the gradient by up to a quarter, or by 0.04 × 10²¹ V/m² where it is small.", "The remaining notes are on the crystal's structure and ground state.", "The crystal's relaxation began in space group P4_2/nmc with 18 atoms in the primitive cell, and didn't keep that symmetry.", "Against the structure on which the magnetic orders were first compared, the lowest one's relaxation shifts atoms by up to 0.11 Å."]}, "run_times": {"this_property": ["r²SCAN single point with electric field gradients, 2 runs (36 atoms, spin-polarised): 41 s (144 k-points) and 90 s (432 k-points) on 16 vCPUs (AMD EPYC).", "r²SCAN single point (36 atoms, 245 k-points, spin-polarised): 91 s on 16 vCPUs (AMD EPYC).", "Together these used 59 vCPU-minutes."]}}